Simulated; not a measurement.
{"formula": "Mg3Ti2TaN6", "space_group": "C2/m", "property": "Bader charges", "method": {"name": "r²SCAN, with Bader's analysis of the density", "program": "our DFT code", "known_error": "In our tests on over 100 crystals, our DFT code's and VASP's mean charges of an element differed by 0.01 e in the median, and by about 0.3 e at most, in perchlorates, where our DFT code's match a calculation with all the electrons."}, "notes": ["A Bader charge is not an oxidation state: in a salt it's usually smaller, and in an alloy it also counts how the atoms share the space.", "Our own script averages the atoms' charges, and gives any maximum of the density on a bond between two like atoms of a non-metal or metalloid to those atoms.", "Electrons between the atoms, as in an electride, count as an atom's unless the density has a maximum there.", "The values leave out spin–orbit coupling."], "values": {"mean_charges_e": {"Mg": 1.72, "Ti": 2.0, "Ta": 2.49, "N": -1.94}, "mean_basin_volumes_Å3": {"Mg": 4.6, "Ti": 7.5, "Ta": 9.7, "N": 13.6}}, "structure": {"cell": {"a": 13.326, "b": 3.031, "c": 6.13, "beta": 104.22}, "sites": [["Mg", "2a", 0, 0, 0], ["Mg", "4i", 0.3307, 0, 0.6678], ["Ti", "4i", 0.3297, 0, 0.1609], ["Ta", "2c", 0, 0, 0.5], ["N", "4i", 0.1627, 0, 0.5917], ["N", "4i", 0.1711, 0, 0.0734], ["N", "4i", 0.4977, 0, 0.2578]], "relaxed_in": "r²SCAN", "starting_structure": "a calculated one from the Alexandria database"}, "ground_state": {"method": "r²SCAN", "program": "our DFT code", "energy_above_hull_meV_per_atom": 19, "magnetic_order": "none"}, "notes_on_the_results": {"notes": ["The remaining notes are on the crystal's structure and ground state.", "The ground state's Fermi level lies about 1.0 eV above a gap of about 0.7 eV, with 1 electron between them for every 12 atoms."]}, "run_times": {"this_property": ["Our DFT code, r²SCAN single point with Bader charges (12 atoms, 756 k-points): 14 s on 16 vCPUs (AMD EPYC)."]}}